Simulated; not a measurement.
{"formula": "AgPdZr2F11", "space_group": "C2/m", "property": "band gap and magnetic moments under pressure", "method": {"name": "r²SCAN, from cells of slightly less and more volume with the shape and atoms relaxed, at 0 K", "program": "dft", "known_error": "In our tests of r²SCAN on nine mostly stiff crystals without moments, the gap's dE/d ln V was on average 1.0 eV from the measured one and its dE/dP 7 meV per GPa, though a soft crystal's error per GPa can be many times that, and those tests say nothing of a magnet's slopes."}, "notes": ["The remaining notes are on the crystal's structure and ground state.", "r²SCAN can choose the wrong magnetic order, or give one to a crystal that really has none."], "caution": "Some of these results are doubtful; see the notes after them.", "structure": {"cell": {"a": 9.461, "b": 6.992, "c": 7.842, "beta": 116.26}, "sites": [["Ag", "2a", 0, 0, 0], ["Pd", "2c", 0, 0, 0.5], ["Zr", "4i", 0.4931, 0, 0.7638], ["F", "2d", 0, 0.5, 0.5], ["F", "4g", 0, 0.3361, 0], ["F", "4i", 0.2555, 0, 0.6539], ["F", "4i", 0.2767, 0, 0.1078], ["F", "8j", 0.0171, 0.2151, 0.3081]], "relaxed_in": "r²SCAN", "starting_structure": "a measured one from the Crystallography Open Database"}, "values": {"gap_slope_with_pressure_meV_per_GPa": null, "gap_slope_with_log_volume_eV": null, "least_direct_gap_slope_with_log_volume_eV": null, "log_moment_slope_with_log_volume": null, "hydrostatic_bulk_modulus_GPa": null}, "ground_state": {"method": "r²SCAN", "program": "dft", "energy_above_hull_meV_per_atom": 22, "band_gap_eV": 1.39, "magnetic_order": "antiferromagnetic"}, "notes_on_the_results": {"notes": ["Under pressure the cell has a strain that costs next to nothing, so no slope is given.", "Its elastic constants didn't settle whether the structure is mechanically stable, and these results are for it with its symmetry kept.", "The remaining notes are on the crystal's structure and ground state.", "Without a U, the gap in r²SCAN of a compound with moments on an open d shell can be several times too narrow."]}, "run_times": {"this_property": ["r²SCAN relaxation in a fixed cell, 7 runs (30 atoms, 96 k-points, spin-polarised): from 70 s (3 steps) to 2.8 min (6 steps) on 16 vCPUs (AMD EPYC), summing to 15 min."]}}